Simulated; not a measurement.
{"material": "amorphous As₁₇Ag₁₀S₇₃", "nominal_atomic_percent": {"Ag": 10.0, "As": 17.0, "S": 73.0}, "how_its_cells_were_made": "The learned potential PET-MAD-S 1.6 cooled 6 melts of about 100 atoms (starting temperature 1100 to 1200 K) at 12 to 13 K/ps, under 1 GPa and with its pressure corrected to DFT's, to 45% of their starting temperature, and then to 300 K in a few ps. VASP, in r²SCAN+rVV10 without spin, then relaxed each glass's atoms and volume at 0 K. The melts were cooled under a load, which was chosen to bring six trial glasses near their measured densities. So fast a quench leaves more disorder than a real glass has, and the composition may really crystallise or unmix.", "cell": "Number 4 of 6. One cell's values scatter about the glass's.", "atoms_in_the_cell": {"Ag": 10, "As": 18, "S": 75}, "structure": {"method": "A learned potential's quench, last relaxed in r²SCAN+rVV10 by our DFT code.", "cubic_cell_side_angstrom": 13.645, "positions_angstrom": {"Ag": [[8.15, 4.63, 5.26], [3.52, 9.45, 0.53], [1.6, 12.69, 11.68], [1.97, 2.11, 1.62], [12.03, 4.64, 3.48], [12.47, 6.35, 0.95], [11.57, 2.76, 7.46], [8.28, 1.08, 2.17], [5.72, 7.18, 3.33], [13.39, 2.44, 9.84]], "As": [[6.3, 0.41, 12.93], [0.68, 4.14, 12.95], [9.11, 6.44, 2.19], [3.27, 11.59, 3.5], [6.01, 13.1, 4.8], [4.94, 6.13, 7.41], [0.77, 10.15, 7.32], [0.89, 8.61, 10.42], [11.36, 11.79, 0.28], [0.14, 5.81, 7.96], [8.03, 2.15, 9.08], [4.96, 11.8, 11.44], [8.1, 5.57, 8.64], [3.13, 5.92, 0.56], [8.55, 1.02, 6.14], [0.27, 10.1, 2.35], [4.72, 3.97, 3.74], [3.48, 0.36, 9.06]], "S": [[6.66, 2.46, 0.33], [10.61, 3.21, 5.09], [1.93, 10.27, 9.23], [8.43, 7.27, 10.17], [7.67, 12.63, 0.55], [12.33, 11.73, 2.31], [2.47, 6.91, 10.25], [13.6, 1.5, 4.36], [13.04, 10.79, 12.78], [12.55, 6.26, 6.01], [2.07, 11.35, 1.59], [1.88, 8.41, 6.26], [8.86, 8.86, 5.67], [7.33, 12.81, 6.63], [4.29, 13.56, 0.23], [4.88, 12.23, 9.17], [3.69, 5.94, 4.45], [9.76, 6.11, 0.02], [6.34, 10.01, 11.35], [3.6, 9.32, 3.71], [11.29, 12.03, 6.61], [7.19, 6.85, 11.73], [3.1, 2.09, 11.91], [10.69, 1.35, 2.39], [8.74, 2.44, 13.53], [6.54, 6.53, 5.88], [12.52, 1.15, 13.38], [4.71, 1.17, 7.3], [10.59, 6.15, 6.56], [5.0, 8.22, 8.44], [10.22, 9.9, 4.34], [4.76, 7.35, 0.84], [6.5, 11.4, 1.77], [3.81, 3.95, 1.61], [8.26, 10.86, 11.22], [11.95, 13.04, 10.55], [8.04, 5.36, 12.84], [9.49, 9.61, 12.27], [0.15, 2.3, 6.15], [10.34, 11.3, 8.28], [7.39, 2.82, 6.93], [9.9, 10.07, 0.59], [1.54, 6.78, 2.06], [7.85, 8.15, 2.44], [11.79, 10.34, 5.5], [3.14, 2.61, 4.72], [1.98, 11.96, 6.63], [0.77, 0.59, 13.58], [7.29, 11.57, 3.64], [9.98, 8.07, 7.13], [11.72, 11.12, 9.77], [4.02, 0.75, 2.06], [4.52, 1.88, 10.49], [6.91, 1.42, 4.14], [3.74, 9.09, 5.77], [11.16, 6.85, 2.94], [10.9, 1.33, 4.35], [3.69, 2.86, 6.7], [4.31, 7.75, 10.31], [13.47, 6.03, 12.38], [1.9, 3.63, 11.06], [8.17, 4.6, 2.75], [1.37, 12.08, 4.68], [6.0, 4.92, 9.05], [3.1, 10.75, 12.01], [12.34, 4.54, 9.06], [9.79, 1.01, 8.26], [9.1, 3.96, 9.89], [12.35, 2.97, 12.42], [1.75, 5.68, 3.77], [0.15, 0.03, 9.89], [13.6, 2.88, 2.86], [13.05, 7.8, 8.91], [9.17, 1.32, 11.97], [13.49, 9.17, 0.33]]}}, "density": {"method": "The volume that VASP's r²SCAN+rVV10 gave after the learned potential's quench.", "known_error": "It was about 4% under the measured density in 32 chalcogenide glasses and films.", "g_per_cm3": 3.16}, "thermal_conductivity": {"method": "Calculated by the harmonic theory of Allen and Feldman, in r²SCAN+rVV10 without spin, by our plane-wave PAW DFT code. That relaxed the cell's atoms again at its volume, to 0.003 eV/Å, and found its force constants by perturbation theory, at 420 eV and Γ. They were interpolated to 4×4×4 wavevectors. The long-ranged forces of the Born charges are left out in this cell, where the filled and empty levels at that k-point, which may be a defect's, lie within 0.5 eV, and the levels there are smeared by 0.05 eV. A mode's diffusivity sums its couplings to the others by the heat flux, and we gave that sum's delta function a Gaussian's standard deviation of 0.56 meV, which is four spacings of the lower half of the modes. The modes have Bose–Einstein statistics, and the structure is frozen at every temperature. Anharmonicity, the long free paths of sound waves, any electrons' heat and a film's interfaces are left out.", "known_error": "It usually reads low, and it failed its check on changes. For about 35 chalcogenide glasses and films at room temperature, it gave a median of about 0.75 of the measured value, and 0.6 to 1.15 for eight in ten. Most bulk selenides read about 0.7, as did Ge₂Sb₂Te₅, the best-measured film, while one laboratory's films and two Te-rich glasses mostly read high. It followed the changes among bulk Ge–Ga–Se glasses, but among like tellurides it did worse than assuming none. Other temperatures are unchecked, and many such glasses soften or crystallise below 600 K.", "at_300_k_w_per_m_k": 0.185, "along_x_y_and_z_at_300_k_w_per_m_k": [0.193, 0.168, 0.195], "by_temperature_w_per_m_k": {"100 K": 0.162, "150 K": 0.175, "200 K": 0.18, "250 K": 0.183, "300 K": 0.185, "400 K": 0.187, "500 K": 0.187, "600 K": 0.188}}, "run_times": ["r²SCAN+rVV10 relaxation, perturbation theory and Allen–Feldman sums in our DFT code (103 atoms): 1,795 s on 16 vCPUs (AMD EPYC)."]}